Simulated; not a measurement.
{"formula": "MgAu2F8", "space_group": "P2_1/c", "property": "refractive index and optical absorption", "method": {"name": "r²SCAN by independent particles, moved to HSE06's gap, without excitons, local fields, phonons or spin–orbit coupling", "program": "dft", "known_error": "In our tests on 54 crystals with direct gaps over 1.2 eV, it missed the refractive index measured below the gap by 3% on average, while Abbe numbers were about a quarter too high, and absorption near the edge was often only half the measured."}, "notes": ["If p, d or f levels of Au form a band edge, spin–orbit coupling mixes them, which can brighten a weak or forbidden transition, though not one that parity forbids, and can shrink the spread between polarisations.", "If this gap lies between the filled and the empty d levels of Au, excitations within that shell can absorb light far below it.", "The onsets share the error of HSE06's gap. In our one test on a compound with trivalent Cu, Ag or Au, the mixed-valent AgO, HSE06's gap was a few tenths of an eV narrower than the measured one, though it often overstates other metals' gaps between d levels.", "Coordinates of k are in the reciprocal axes of the conventional cell.", "The remaining notes are on the crystal's structure and ground state.", "In our tests on compounds of Rh, Ir, Pd, Pt or Au with oxygen or a halogen, the gap in r²SCAN was typically 30 to 50% narrower than HSE06's, which may itself be too wide.", "With spin–orbit coupling a gap in r²SCAN is usually too narrow, so it needn't be nearer the real one than the gap without."], "caution": "Some of these results are doubtful; see the notes after them.", "structure": {"cell": {"a": 5.494, "b": 5.543, "c": 10.694, "beta": 109.55}, "sites": [["Mg", "2a", 0, 0, 0], ["Au", "4e", 0.3715, 0.206, 0.3363], ["F", "4e", 0.0739, 0.0986, 0.19], ["F", "4e", 0.1671, 0.2109, 0.4553], ["F", "4e", 0.3251, 0.6866, 0.521], ["F", "4e", 0.4287, 0.6974, 0.2788]], "relaxed_in": "r²SCAN", "starting_structure": "a measured one from the Crystallography Open Database"}, "values": {"refractive_index_at_long_wavelengths": 1.65, "electronic_permittivity": 2.73, "refractive_index_at_589_nm": 1.68, "refractive_index_at_589_nm_by_polarisation": {"along b": 1.52, "at 51° from a": 1.72, "at 32° from c": 1.78}, "birefringence_at_long_wavelengths": 0.242, "birefringence_at_589_nm": 0.263, "abbe_number": 38, "onset_of_direct_absorption_at_1_per_μm_eV": 4.3, "onset_above_band_gap_eV": 0.12, "onset_of_direct_absorption_at_10_per_μm_eV": 6.06, "direct_absorption_at_589_nm_per_μm": 0, "efficiency_of_an_ideal_solar_cell_0.5_μm_thick_by_direct_absorption_percent": 0.0}, "ground_state": {"method": "r²SCAN", "program": "dft", "energy_above_hull_meV_per_atom": 0, "magnetic_order": "none"}, "notes_on_the_results": {"notes": ["Every transition is moved up by 1.62 eV, which makes the least direct gap 4.20 eV, as in HSE06. That is also its band gap, to within 0.02 eV.", "The transition across r²SCAN's least direct gap, at the zone-boundary point k = (0.5, 0.5, 0), is forbidden or nearly so: its Kane energy 2|p|²/m is under 0.01 eV. The first transition at that point whose mean Kane energy is 1 eV or more lies 2.95 eV higher.", "Some polarisation reaches 1 per μm at 4.26 eV, and at 4.41 eV all of them do, a spread of 0.15 eV. The first polarisation lies along b and the last along a, 90° apart.", "Up to 11 eV, the mean ε₂, smoothed, has peaks of 0.41 at 5.1 eV, 0.40 at 5.7 eV and 6.2 at 8.0 eV.", "Spin–orbit coupling, which is left out, narrows the least direct gap by 0.10 eV, and may move the onsets by as much.", "In hindsight, the test on AgO probably shows no error of HSE06's.", "The remaining notes are on the crystal's structure and ground state.", "Learned potentials relaxed some other structures of this formula and put them higher, and DFT didn't calculate them, so one may still be lower."]}, "run_times": {"this_property": ["HSE06 single point with band energies (22 atoms, 36 k-points, bands at 4 k-points): 41 s on 16 vCPUs (AMD EPYC).", "r²SCAN single point with independent-particle optics, 2 runs (22 atoms, 60 k-points): 27 s (1 k-point for the optics, 35 empty bands) and 11 min (66 empty bands) on 4 vCPUs (AMD EPYC).", "Together these used 58 vCPU-minutes."]}}